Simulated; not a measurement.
{"formula": "YMg3Pd2", "space_group": "P6/mmm", "property": "plasma frequency and Fermi velocity", "method": {"name": "r²SCAN", "program": "The DFT code and BoltzTraP2 26.3.1", "known_error": "In our tests on 28 metals, its plasma frequencies missed the measured ones by 13% in the median and were mostly too high, most of all in the magnets Fe and FeSn, at 1.7 and 2.6 times the measured."}, "notes": ["BoltzTraP2 interpolated the bands from 330 irreducible k-points. The sums over the Fermi surface are at 300 K, without spin–orbit coupling. The plasma frequency is Drude's, unscreened. All electrons are taken to have one mean free path λ, which isn't calculated. Correlations that make electrons heavier are left out."], "values": {"plasma_frequency_eV": 5.15, "rms_fermi_velocity_1e5_m_per_s": 6.28, "resistivity_times_mean_free_path_1e-16_ohm_m2": 12.7, "lowest_plasma_frequency_eV": 4.61, "highest_plasma_frequency_eV": 6.1, "resistivity_times_mean_free_path_along_best_axis_1e-16_ohm_m2": 9.96, "resistivity_times_mean_free_path_along_worst_axis_1e-16_ohm_m2": 14.8}, "structure": {"cell": {"a": 5.666, "c": 4.309}, "sites": [["Y", "1a", 0, 0, 0], ["Mg", "3g", 0.5, 0, 0.5], ["Pd", "2c", "1/3", "2/3", 0]], "relaxed_in": "r²SCAN", "starting_structure": "a calculated one from the Alexandria database"}, "ground_state": {"method": "r²SCAN", "program": "dft", "energy_above_hull_meV_per_atom": 71, "magnetic_order": "none"}, "notes_on_the_results": {"notes": ["The plasma frequency is 4.61 eV in the ab plane and 6.10 along c, with a root mean square of 5.15. On their own k-mesh, these sums have 0.51 states per eV and atom at the Fermi level.", "The resistivity times λ is 14.8 × 10⁻¹⁶ Ω m² in the ab plane and 9.96 along c, with a harmonic mean of 12.7."]}, "run_times": {"this_property": ["r²SCAN single point with band energies, 2 runs (6 atoms, 441 k-points): 16 s (bands at 60 k-points) and 18 s (bands at 152 k-points) on 4 vCPUs (Intel Xeon).", "r²SCAN single point with band energies, 3 runs (6 atoms, 441 k-points): from 6 s (bands at 330 k-points) to 10 s (bands at 320 k-points) on 16 vCPUs (Intel Xeon), summing to 25 s.", "BoltzTraP2, band interpolation and Boltzmann transport, 3 runs (6 atoms, 5 bands): from 7 s (152 irreducible k-points) to 9 s (330 irreducible k-points) on 4 vCPUs (AMD EPYC), summing to 24 s.", "Together these used 11 vCPU-minutes."]}}